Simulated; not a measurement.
{"formula": "TiNb", "space_group": "P2_1/m", "property": "orbital make-up of the electronic states", "method": {"name": "r²SCAN, with Löwdin's projections of the states", "program": "our DFT code", "known_error": "In our tests on 61 crystals, our DFT code and VASP agreed within 0.05 eV on a centre and 1 point on a share nine times in ten, but another choice of orbitals often changes a share by 10 to 60% of itself, and typically moves a centre by 0.1 eV, or by 0.3 for an early metal's d and 0.7 for a metal's p."}, "notes": ["Our DFT code projects the states on free atoms' orbitals, made orthogonal by Löwdin's method, and our own script averages over energy, so counts and shares are approximate.", "A shell's centre is the mean energy of the middle 80% of its filled states, over all its element's atoms, and its marks are the means around their 10% and 90% points. Its count includes its share of the bonds, so a formally empty shell has one too.", "Energies are from the Fermi level, and states are counted down to −17 eV. A shell may have gaps between its marks, so its centre is a mean and needn't be a level. Weight in a distant band can pull a mark far out, and the centre too.", "Densities of states are of both spins, and are converged to about 5%, except beside narrow peaks and in dips. Those at the Fermi level are averaged over about 0.1 eV, so beside a steep edge they take in its tail.", "The rest of the states lies in shells that aren't named, such as most elements' outer s, or in no orbital, as between the atoms. Most metals' empty p shells aren't projected on, so their neighbours' counts and shares take in part of that weight."], "caution": "The crystal's structure or ground state is in some doubt; see the notes after the results.", "values": {"filled_shells": {"Ti 3d": {"electrons_per_atom": 2.8, "centre_eV": -1.17, "lower_mark_eV": -2.7, "upper_mark_eV": -0.2}, "Nb 4d": {"electrons_per_atom": 4.5, "centre_eV": -1.55, "lower_mark_eV": -3.0, "upper_mark_eV": -0.3}}, "states_at_the_fermi_level_per_eV_per_atom": 1.43, "mean_states_per_eV_per_atom_in_ranges_from_the_fermi_level": {"−1.5 to 0 eV": 1.53, "−0.3 to 0 eV": 1.54, "0 to 0.3 eV": 1.5, "0 to 1.5 eV": 0.94}, "shares_at_the_fermi_level_percent": {"Ti 3d": 49, "Nb 4d": 37, "the rest": 14}, "states_at_the_fermi_level_per_eV_per_atom_of_its_element": {"Ti 3d": 1.4, "Nb 4d": 1.06}}, "structure": {"cell": {"a": 5.703, "b": 4.609, "c": 8.518, "beta": 109.69}, "sites": [["Ti", "2e", 0.1043, 0.25, 0.4144], ["Ti", "2e", 0.6063, 0.25, 0.4173], ["Ti", "2e", 0.6366, 0.25, 0.0862], ["Nb", "2e", 0.1358, 0.25, 0.7501], ["Nb", "2e", 0.1361, 0.25, 0.0824], ["Nb", "2e", 0.6285, 0.25, 0.7529]], "relaxed_in": "r²SCAN", "starting_structure": "a calculated one from the Open Quantum Materials Database"}, "ground_state": {"method": "r²SCAN", "program": "our DFT code", "energy_above_hull_meV_per_atom": 48, "magnetic_order": "antiferromagnetic", "kind_of_order_is_decided_in_this_method": false}, "notes_on_the_results": {"notes": ["Within 1.5 eV of the Fermi level the density of states, per eV and atom and averaged over about 0.1 eV, is highest (1.83) at −0.95 eV. It stays above half of that from −1.38 to +0.93 eV. Within 1.5 eV of the Fermi level it is lowest (0.43) at +1.20 eV.", "The remaining notes are on the crystal's structure and ground state.", "Another structure of this formula, one from OQMD in space group P2_1/m too but with its atoms arranged differently, lies 8 meV per atom below the crystal.", "The magnetic order is undecided, since the lowest states are too close to rank with confidence. DFT often gives a metal weak moments that the real one lacks, so this one's may not be real."]}, "run_times": {"this_property": ["Our DFT code, r²SCAN single point with density of states (12 atoms, 280 k-points, 1,344-point k-mesh for the density of states, spin-polarised): 4.9 min on 16 vCPUs (AMD EPYC)."]}}